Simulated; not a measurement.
{"formula": "SrHg2CdF8", "space_group": "I-4m2", "property": "relaxed structure and formation energy", "method": {"name": "r²SCAN", "program": "our DFT code", "known_error": "On oxides and halides in our tests, it missed measured formation enthalpies by 0.07 eV per atom and volumes by 1% on average. Its competing phases and elements may have used any of our builds. Put on one zero, their energies agreed within 0.13 meV per atom in nine of ten, but about one magnetic run in fifty ended in another state."}, "notes": ["A learned potential took the relaxation's first steps, and DFT finished it. No distortion of lower symmetry was looked for, except any that an order of spins or orbitals brings, so the crystal may be unstable against one.", "The values with spin–orbit coupling rest on a further run, with no atom moved. All the others leave it out. In our tests on six compounds, our DFT code and VASP differed by 0.01 eV per atom on average in the coupling's effect on the formation energy.", "The hull is built from a list of measured and predicted phases of these elements, in the same method. Most of those were relaxed by a learned potential and then loosely by DFT, which in a few left the potential's cell as it was.", "A label such as Hg1 counts that element's sites, in the structure's order.", "Our list of phases has no other structure of this formula, so none was compared.", "The gap of a halide in r²SCAN is typically 25 to 35% too narrow, by our tests.", "With spin–orbit coupling a gap in r²SCAN is usually too narrow, so it needn't be nearer the real one than the gap without."], "values": {"formation_energy_eV_per_atom": -2.48, "energy_above_hull_meV_per_atom": 11, "cohesive_energy_eV_per_atom": 3.38, "band_gap_eV": 2.65, "gap_is_direct": true, "least_direct_gap_eV": 2.65, "density_g_per_cm3": 7.24, "volume_Å3_per_atom": 14.39, "magnetic_order": "none", "formation_energy_with_spin_orbit_eV_per_atom": -2.467, "band_gap_with_spin_orbit_eV": 2.49, "least_direct_gap_with_spin_orbit_eV": 2.49, "dimensions_of_bonding": 3, "is_polar": false, "nearest_neighbours_Å": {"Cd–F": 2.36, "Hg–F": 2.41, "Sr–F": 2.46}, "neighbours": {"Sr": "8 F at 2.46 Å [SrF₈ cube]", "Hg1": "8 F at 2.41 Å [HgF₈ cube]", "Hg2": "8 F at 2.41 Å [HgF₈ cube]", "Cd": "8 F at 2.36 Å [CdF₈ cube]", "F": "1 Cd at 2.36 Å, 2 Hg at 2.41 Å and 1 Sr at 2.46 Å"}, "shortest_distances_of_other_pairs_Å": {"Sr–Hg": 3.94, "Hg–Cd": 3.94, "Sr–Cd": 3.94, "Hg–Hg": 3.94}, "lowest_mixture_of_other_formulas": [{"formula": "HgF2", "space_group": "Fm-3m", "share_of_atoms": 0.5, "formation_energy_eV_per_atom": -1.614, "structure_is_from": "the Materials Project"}, {"formula": "CdF2", "space_group": "Fm-3m", "share_of_atoms": 0.25, "formation_energy_eV_per_atom": -2.495, "structure_is_from": "the Materials Project"}, {"formula": "SrF2", "space_group": "Fm-3m", "share_of_atoms": 0.25, "formation_energy_eV_per_atom": -4.24, "structure_is_from": "the Materials Project"}], "energy_above_that_mixture_meV_per_atom": 11}, "structure": {"cell": {"a": 5.567, "c": 11.148}, "sites": [["Sr", "2a", 0, 0, 0], ["Hg", "2b", 0, 0, 0.5], ["Hg", "2c", 0, 0.5, 0.25], ["Cd", "2d", 0, 0.5, 0.75], ["F", "16j", 0.2415, 0.25, 0.629]], "relaxed_in": "r²SCAN", "before_relaxation": {"source": "a calculated one from the Alexandria database", "space_group": "I-4m2", "cell": {"a": 5.659, "c": 11.338}, "sites": [["Sr", "2a", 0, 0, 0], ["Hg", "2b", 0, 0, 0.5], ["Hg", "2c", 0, 0.5, 0.25], ["Cd", "2d", 0, 0.5, 0.75], ["F", "16j", 0.2426, 0.2507, 0.6285]]}}, "notes_on_the_results": {"notes": ["Through its 8 F, Sr shares edges with 8 Hg and 4 Cd. Through its 8 F, each Hg shares edges with 4 Sr, 4 Hg and 4 Cd. Through its 8 F, Cd shares edges with 4 Sr and 8 Hg.", "The formation energy is relative to fcc Sr (ferromagnetic in r²SCAN, unlike the real metal; the moments lower that metal by about 8 meV per Sr atom), solid Hg, hcp Cd and F₂ molecules.", "No moments survive from a start with parallel spins.", "The band gap is direct, at Γ."]}, "run_times": {"relaxation_and_ground_state": ["The learned potential PET-MAD, first guess at the structure, which DFT may not use (12 atoms): 12 s on 4 vCPUs (AMD EPYC).", "Our DFT code, r²SCAN single point, 2 runs (12 atoms): 5 s (32 k-points) and 9 s (75 k-points, spin-polarised) on 4 vCPUs (AMD EPYC).", "Our DFT code, r²SCAN relaxation (12 atoms, 75 k-points, 5 steps): 10 s on 4 vCPUs (AMD EPYC).", "Our DFT code, r²SCAN relaxation (12 atoms, 245 k-points, 2 steps): 4 s on 16 vCPUs (AMD EPYC).", "Our DFT code, r²SCAN single point with band energies, 2 runs (12 atoms, 75 k-points): 10 s (bands at 3 k-points) and 21 s (bands at 38 k-points) on 4 vCPUs.", "Our DFT code, r²SCAN+SOC single point with band energies (12 atoms, 32 k-points, bands at 8 k-points): 13 s on 4 vCPUs (AMD EPYC).", "Our DFT code, r²SCAN+SOC single point with band energies (12 atoms, 32 k-points, with a search for the band edges over many further k-points): 19 s on 16 vCPUs (Intel Xeon).", "Together these used 11 vCPU-minutes."]}}